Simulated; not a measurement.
{"step": "CH3CHOH* → CH3CHO* + H*", "face": "Co(0001)", "about": "Part of a network of reactions for the thermal atomic layer deposition of Co on itself. The slab was cut from the crystal at rev-vdW-DF2's lattice (a = 2.478, c = 4.003 Å), and is 6.0 Å thick, with its lowest 50% of atoms held. It's a magnet in rev-vdW-DF2, with up to 1.7 μB on an atom, and the learned potentials that proposed its structures take no spin. In rev-vdW-DF2's tests of this slab with Cl, CO and an adatom, a finer k-mesh than the energies' moved an energy of adsorption by up to 0.02 eV (1.2%), a wider cell (where the site was the same) by 0.01 eV (0.7%), and more held layers by 0.02 eV (0.9%), where the percentages are of those energies' mean size. r²SCAN+rVV10 makes the clean slab a stronger magnet than rev-vdW-DF2 does (1.80 μB an atom against 1.67), and can stand apart on it: counted from CH₄ and H₂, it puts a C atom 0.67 eV higher, against at most 0.13 on the pure metals without spin.", "method": "Plane-wave PAW DFT in our DFT code. rev-vdW-DF2 made the structures and vibrations, from starts that learned potentials proposed, and r²SCAN+rVV10, optB88-vdW and RPBE are single points on those structures. optB88-vdW is close kin to rev-vdW-DF2, so their agreement shows little, and RPBE has no dispersion, so it binds large fragments too weakly. A star marks what is adsorbed. Each fragment is alone in its cell on a clean face, where a film that grows is crowded and rough. Energies are electronic, with no zero-point energy unless they say so. The slab is Co64, with its lowest 32 atoms held, in a cell of 0.85 nm² by 22.5 Å, with a dipole correction. Its k-mesh is 2×2 shifted for structures and 3×3 shifted for energies, which are extrapolated from a Gaussian smearing of 0.2 eV. Each energy had a search for lower electronic states. rev-vdW-DF2's also tested for a magnet, and the other methods have spin only where it found one. Wavenumbers are with the slab held still, so by the reduced mass the stretch of a bond to one of its atoms is too low, by up to about half where that atom is much the lighter. Reactants and products are each at their lowest found, and apart, from runs that aren't among those timed here. Atoms count as bonded within 1.22 times the sum of their covalent radii plus 0.1 Å, and hollows of different stacking aren't told apart.", "search": "The learned potential PET-MAD began 18 scans and 40 guesses with the bonds half made, and refined the lowest, which it also tried at 24 other places. Another learned potential climbed from 32 copies of the lowest tops. DFT tried 4 of the lowest paths, and a lower one may exist. Moves between sites and conformers are taken to be faster than the step. One calculator jumped between all these structures, which is the likely cause of any warning on its trajectory's energy.", "known_errors": ["Against 15 barriers of small molecules on Ru, Rh, Ir and NiAl, derived from measurements (three are those of functionals that match molecular beams, one of them RPBE), the mean absolute error was 0.41 eV (46% of the mean size) in rev-vdW-DF2, 0.50 (55%) in r²SCAN+rVV10, 0.35 (39%) in optB88-vdW and 0.16 (18%) in RPBE. On average rev-vdW-DF2 put the 7 from the gas 0.56 eV (77%) too low, the 5 splittings on the surface 0.29 eV (31%) too low and the 3 recombinations 0.28 eV (22%) too high. In rev-vdW-DF2, 29 differences between them of over 0.2 eV (0.87 on average) were 58% off, and 86% had the right sign. So rev-vdW-DF2 missed our pass mark (0.2 eV and 25%, with differences under 50% off and 85% right in sign). RPBE met it. Trends between faces are barely tested. No measured case had a halogen, a precursor or a large ligand, or was on Mo or a silicide.", "A random 162 steps were searched again on PET-MAD alone, about three times as hard and from another seed. In rev-vdW-DF2 its top was over 0.1 eV lower (about 14% of a typical barrier) in 24, and that much higher in 11. Only 10 of the lower ones were converged saddles that lead to the products, and those were at most 0.5 eV lower.", "As a test of the program alone, VASP made r²SCAN+rVV10 single points on the same structures for 1099 steps of smaller fragments without spin. Its barriers differed from our DFT code's by a mean 0.004 eV (0.6% of their mean size), and by at most 0.03."], "outcome": "The top is a saddle that was converged on DFT's forces, with a negative curvature along its mode. DFT relaxations from its two sides gave the structures before and after it. Those could stop at 0.05 eV/Å, so either may be a shelf and no true minimum.", "top_above_the_reactants_eV": {"rev-vdW-DF2": 0.69, "r²SCAN+rVV10": 0.72, "optB88-vdW": 0.76, "RPBE": 0.77, "range": "0.08 eV, 11% of their mean size (0.07 eV without RPBE)"}, "reaction_energy_eV": {"rev-vdW-DF2": -0.64, "r²SCAN+rVV10": -0.79, "optB88-vdW": -0.65, "RPBE": -0.55, "range": "0.24 eV, 37% of their mean size (0.15 eV without RPBE)", "signs": "agree"}, "rates": {"about": "By transition-state theory, at kT/h over the highest in free energy of the top and the two sides, with no tunnelling, diffusion or count of equivalent paths. Where two fragments meet, a constant is per site, and is to be multiplied by both coverages. The adsorbate's atoms vibrate harmonically on a rigid slab, with imaginary modes and those under 50 cm⁻¹ raised to that, which understates the entropy of what is loosely bound.", "°C": [200, 300, 400], "forward": {"rev-vdW-DF2_zero_point_change_to_the_top_eV": -0.24, "rev-vdW-DF2_prefactor_over_the_top_at_300_°C_per_s": "1.9e+13", "log10_rate_constant_per_s": {"rev-vdW-DF2": [8.4, 9.3, 10.0], "r²SCAN+rVV10": [8.0, 9.0, 9.7], "optB88-vdW": [7.7, 8.7, 9.5], "RPBE": [7.5, 8.6, 9.4], "range": [0.9, 0.7, 0.6], "range_without_RPBE": [0.7, 0.6, 0.5]}}, "backward": {"rev-vdW-DF2_zero_point_change_to_the_top_eV": -0.12, "rev-vdW-DF2_prefactor_over_the_top_at_300_°C_per_s": "2.7e+13", "log10_rate_constant_per_s": {"rev-vdW-DF2": [0.5, 2.8, 4.5], "r²SCAN+rVV10": [-1.5, 1.2, 3.1], "optB88-vdW": [-0.4, 2.1, 3.9], "RPBE": [0.7, 3.0, 4.6], "range": [2.2, 1.8, 1.5], "range_without_RPBE": [2.0, 1.6, 1.4]}}}, "in_rev-vdW-DF2": {"apart": {"CH3CHOH*": "C to 2 Co; H to 1 Co; O to 1 Co", "CH3CHO*": "C to 1 Co; O to 3 Co", "H*": "H to 3 Co"}, "along_the_path": {"before": {"eV_against_the_top_on_the_structures_mesh": -0.65, "parting_O7–H8_Å": 0.98, "bonded": "C to 2 Co; O to 1 Co"}, "top": {"eV_against_the_top_on_the_structures_mesh": 0.0, "parting_O7–H8_Å": 1.35, "bonded": "C to 2 Co; H to 1 Co (×2); O to 1 Co"}, "after": {"eV_against_the_top_on_the_structures_mesh": -1.25, "parting_O7–H8_Å": 2.82, "bonded": "C to 2 Co; H to 1 Co; O to 2 Co; H to 3 Co"}}, "at_the_top": {"bonds_to_the_slab_Å": {"C5–Co(s)": [2.08, 2.32], "H6–Co(s)": [1.82], "O7–Co(s)": [2.04], "H8–Co(s)": [1.82]}, "own_bonds_Å": {"C1–H2": 1.1, "C1–H3": 1.1, "C1–H4": 1.1, "C1–C5": 1.52, "C5–H6": 1.16, "C5–O7": 1.37}, "bader_charge_e": -0.43, "bader_charges_e": {"C1": 0.01, "H2": 0.02, "H3": 0.04, "H4": 0.02, "C5": 0.3, "H6": 0.01, "O7": -0.96, "H8": 0.13}, "work_function_eV": {"clean": 5.21, "with_it": 4.7}, "d_band_centre_of_the_bonded_atoms_when_clean_eV": -1.39, "moment_of_the_cell_μB": {"clean": 106.89, "with_it": 105.88}, "largest_move_of_a_slab_atom_Å": 0.08, "wavenumbers_cm-1": "1292i 83 88 122 176 224 271 328 466 681 874 912 1012 1046 1057 1143 1227 1342 1392 1414 2315 2892 2944 3014", "structure_Å": "C1 0.00 0.00 2.73; H2 -0.16 -1.09 2.69; H3 -0.18 0.36 3.76; H4 1.06 0.22 2.49; C5 -0.96 0.72 1.80; H6 -2.02 0.26 1.88; O7 -0.97 2.07 2.06; H8 -1.89 2.67 1.28; Co(s) -1.89 0.04 0.08; Co(s) -0.63 2.21 0.06"}}, "run_times": ["a search for a fragment's poses with the learned potential PET-MAD (72 atoms): 573 s on 16 vCPUs (AMD EPYC).", "a search for a step's saddles with the learned potential PET-MAD (72 atoms): 895 s on 16 vCPUs (Intel Xeon).", "rev-vdW-DF2 search for a saddle and its ends in our DFT code, with the learned potential PET-MAD choosing the steps, 2 runs (72 atoms): 1,309 to 1,366 s each on 16 vCPUs (AMD EPYC, Intel Xeon).", "rev-vdW-DF2 relaxation of a slab in our DFT code (64 atoms): 82 s on 16 vCPUs (Intel Xeon).", "rev-vdW-DF2 single point on a slab in our DFT code, with a search for lower electronic states, 3 runs (64 to 72 atoms): 138 to 294 s each on 16 vCPUs (AMD EPYC, Intel Xeon).", "r²SCAN+rVV10 single point on a slab in our DFT code, with a search for lower electronic states, 2 runs (64 to 72 atoms): 241 to 728 s each on 16 vCPUs (AMD EPYC, Intel Xeon).", "optB88-vdW single point on a slab in our DFT code, with a search for lower electronic states, 2 runs (64 to 72 atoms): 261 to 277 s each on 16 vCPUs (AMD EPYC, Intel Xeon).", "RPBE single point on a slab in our DFT code, with a search for lower electronic states, 2 runs (64 to 72 atoms): 124 to 174 s each on 16 vCPUs (AMD EPYC).", "searches for saddles and their ends with a learned potential, and not DFT (72 atoms): 14 s on one shared H100.", "rev-vdW-DF2 force constants of an adsorbate by finite differences in our DFT code, 2 runs (72 atoms): 378 to 975 s each on 16 vCPUs (AMD EPYC, Intel Xeon)."]}